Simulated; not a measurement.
{"formula": "CsAg2VO4", "space_group": "I-42m", "property": "band gap", "method": {"name": "HSE06, without phonons or spin–orbit coupling, but for the values that name the coupling", "program": "dft", "known_error": "In our tests on 25 oxides of early transition metals to which it gave 2 to 4 eV, HSE06 missed the measured gap, mostly an edge of absorption, by 0.4 eV on average, and was usually too wide."}, "notes": ["Coordinates of k are in the reciprocal axes of the conventional cell."], "structure": {"cell": {"a": 5.886, "c": 7.709}, "sites": [["Cs", "2a", 0, 0, 0], ["Ag", "4d", 0, 0.5, 0.25], ["V", "2b", 0, 0, 0.5], ["O", "8i", 0.1671, 0.1671, 0.3677]], "relaxed_in": "r²SCAN", "starting_structure": "a calculated one from the Alexandria database"}, "values": {"band_gap_eV": 3.02, "gap_type": "indirect", "valence_top_at": "zone-boundary point k = (0, 0, 1)", "conduction_bottom_at": "Γ", "least_direct_gap_eV": 3.14, "least_direct_gap_at": "zone-boundary point k = (0, 0, 1)", "band_gap_with_spin_orbit_eV": 3.01}, "ground_state": {"method": "r²SCAN", "program": "dft", "energy_above_hull_meV_per_atom": 36, "band_gap_eV": 1.97, "magnetic_order": "none"}, "notes_on_the_results": {"notes": ["The gap with spin–orbit coupling is HSE06's, less the 0.01 eV that the coupling takes from the gap in r²SCAN on this structure."]}, "run_times": {"this_property": ["HSE06 single point with band energies (8 atoms, 75 k-points, bands at 4 k-points): 19 s on 16 vCPUs (Intel Xeon).", "r²SCAN+SOC single point with band energies (8 atoms, 75 k-points, with a search for the band edges over many further k-points): 20 s on 16 vCPUs (Intel Xeon).", "Together these used 10 vCPU-minutes.", "Of these, the runs added for a study of the band edges with spin–orbit coupling (methods run: r²SCAN+SOC) used 5.3 vCPU-minutes.", "A calculation may also rest on runs that weren't added for it."]}}